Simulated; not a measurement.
{"formula": "Ba2MnNbO6", "space_group": "Pnma", "property": "effective masses", "method": {"name": "r²SCAN+U without spin–orbit coupling or phonons, as the bare bands' conductivity masses, averaged over each edge's carriers at 300 K", "program": "The DFT code and BoltzTraP2 26.3.1", "known_error": "We have no test on magnets, whose masses depend strongly on the functional and the U."}, "notes": ["A carrier's mass is the harmonic mean over directions.", "The distance to the next band is the least at one k-point, among the states within 0.1 eV of the edge.", "The moments are held in their order, which a real crystal may have lost at 300 K. Another order, even of nearly the same energy, can halve or double a heavy mass.", "These masses can depend strongly on the U, and with the same U two codes differed by a quarter in one of our tests. Real carriers in such a crystal may hop as small polarons, which are left out.", "Coordinates of k are in the reciprocal axes of the conventional cell.", "The remaining notes are on the crystal's structure and ground state.", "In our tests on oxides, the gap in r²SCAN with a U missed measured ones by 0.5 eV on average, and was about as often too wide as too narrow.", "r²SCAN+U can choose the wrong magnetic order, or give one to a crystal that really has none."], "caution": "Some of these results are doubtful; see the notes after them.", "structure": {"cell": {"a": 11.614, "b": 7.953, "c": 5.829}, "sites": [["Ba", "8d", 0.1251, 0.0005, 0.2364], ["Mn", "4c", 0.3738, 0.25, 0.237], ["Nb", "4c", 0.125, 0.25, 0.734], ["O", "4c", 0.0012, 0.25, 0.4817], ["O", "4c", 0.008, 0.25, 0.9663], ["O", "4c", 0.2465, 0.25, 0.9566], ["O", "4c", 0.2502, 0.25, 0.4709], ["O", "8d", 0.1258, 0.5029, 0.7299]], "relaxed_in": "r²SCAN+U (U = 1.7 eV on Mn)", "starting_structure": "a calculated one from the Alexandria database"}, "values": {"electron_mass_mₑ": 0.96, "electron_masses_by_direction_mₑ": {"along b": 0.36, "along a": 6.2, "along c": 6.7}, "electron_density_of_states_mass_mₑ": 3.0, "effective_density_of_conduction_states_at_300_K_per_cm3": 1.3e+20, "conduction_bottom_at": "Γ", "distance_to_the_next_conduction_band_of_its_spin_eV": 0.0, "hole_mass_mₑ": 1.2, "hole_masses_by_direction_mₑ": {"along a": 0.98, "along c": 1.2, "along b": 1.5}, "hole_density_of_states_mass_mₑ": 1.3, "effective_density_of_valence_states_at_300_K_per_cm3": 3.6e+19, "valence_top_at": "zone-boundary point k = (0, 0.5, 0)", "distance_to_the_next_valence_band_of_its_spin_eV": 0.59}, "ground_state": {"method": "r²SCAN+U", "program": "dft", "energy_above_hull_meV_per_atom": 1, "magnetic_order": "antiferromagnetic"}, "notes_on_the_results": {"notes": ["The gap of these bands, 1.28 eV, is well under HSE06's, 2.74, but HSE06 can overstate the gaps of such compounds, so either may be the nearer.", "The remaining notes are on the crystal's structure and ground state.", "In rougher runs, whose k-points may differ, another magnetic order lies only 2.8 meV per Mn above the one that is given, and has a gap in r²SCAN+U that is about 0.4 eV wider."]}, "run_times": {"this_property": ["r²SCAN+U single point with band energies, 8 runs (40 atoms, 80 k-points, spin-polarised): from 87 s (bands at 28 k-points) to 8.4 min (bands at 160 k-points) on 16 vCPUs, summing to 37 min.", "BoltzTraP2, band interpolation and Boltzmann transport (40 atoms, 8 bands, 517 irreducible k-points): 9 s on 4 vCPUs (AMD EPYC).", "Together these used 9.9 vCPU-hours."]}}